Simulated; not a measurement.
{"formula": "Hf6NbSn2", "space_group": "P-62m", "property": "Mössbauer parameters", "of": {"nucleus": "119Sn"}, "method": {"name": "r²SCAN", "program": "dft", "known_error": "In our tests its isomer shifts missed 27 measured ones by 0.12 mm/s on average, and its splittings were typically a quarter off, and too large for tin(II)."}, "notes": ["The parameters are for atoms at rest. Velocities are for the γ ray of 23.87 keV. The splitting has the sign of eQVzz, for the excited level's tabulated quadrupole moment Q of −132 mb (Stone, IAEA, INDC(NDS)-0833, 2021).", "The isomer shift is against CaSnO₃ or SnO₂, from the density at the nucleus by a straight line that is fitted to the measured shifts of 27 sites. How well it ranks similar crystals hasn't been tested.", "Spin–orbit coupling is left out, which can move the gradients at and beside Hf and Sn. In our tests it moved some heavy elements' by next to nothing, and Bi's in Bi₂Se₃ by over half."], "structure": {"cell": {"a": 7.668, "c": 3.893}, "sites": [["Hf", "3f", 0.3998, 0, 0], ["Hf", "3g", 0.7524, 0, 0.5], ["Nb", "1a", 0, 0, 0], ["Sn", "2d", "1/3", "2/3", 0.5]], "relaxed_in": "r²SCAN", "starting_structure": "a calculated one from the Alexandria database"}, "values": {"sites": {"Sn": {"isomer_shift_mm_per_s": 1.62, "quadrupole_splitting_mm_per_s": -0.34, "Vzz_1e21_V_per_m2": 4.06, "asymmetry": 0, "Vzz_axis": "along c"}}}, "ground_state": {"method": "r²SCAN", "program": "dft", "energy_above_hull_meV_per_atom": 57, "magnetic_order": "none"}, "notes_on_the_results": {"notes": ["By Löwdin's projections, Sn's valence shell holds 1.29 s and 3.25 p electrons, of which the p orbital along the axis of Vzz holds 1.05 electrons, and the two across it 1.10 each on average. These counts move charge from anions to cations, so they compare only between sites with like neighbours, and to about 0.03 electron. In our tests an imbalance of under 0.2 electron followed the gradient poorly. In a few test crystals an s electron was worth about +3.6 mm/s of shift, and a p electron −0.4."]}, "run_times": {"this_property": ["r²SCAN single point with electric field gradients (9 atoms, 2,541 k-points): 75 s on 16 vCPUs (Intel Xeon).", "r²SCAN single point with electric field gradients (9 atoms, 1,296 k-points): 2.9 min on 4 vCPUs (Intel Xeon).", "r²SCAN single point (9 atoms, 637 k-points): 1.7 min on 4 vCPUs (Intel Xeon).", "Together these used 38 vCPU-minutes."]}}